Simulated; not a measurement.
{"formula": "Tl2MgCdBr6", "space_group": "R-3", "property": "band gap", "method": {"name": "HSE06, without phonons or spin–orbit coupling, but for the values that name the coupling", "program": "dft", "known_error": "In our tests on 150 semiconductors to which it gave 1 to 4 eV, HSE06 missed the measured gap by 0.3 eV on average, and was up to about 1 eV too narrow in ionic ones."}, "notes": ["HSE06's band edges were sought on its k-mesh, at points where the ground state's bands lie at or near their edges, and where its own levels pointed to a narrower gap. So a place that symmetry doesn't fix is usually taken from those bands, and is only rough.", "The change that spin–orbit coupling makes to the gap is from HSE06 made self-consistent with it.", "In our tests on five halides of Tl or Pb, HSE06's gap with the coupling was 0.4 to 1.0 eV narrower than the measured one.", "Coordinates of k are in the reciprocal axes of the conventional cell."], "values": {"band_gap_eV": 3.25, "gap_type": "indirect", "valence_top_at": "near k = (0, 0.22, 0.94)", "conduction_bottom_at": "Γ", "least_direct_gap_eV": 3.63, "least_direct_gap_at": "Γ", "band_gap_with_spin_orbit_eV": 3.22, "least_direct_gap_with_spin_orbit_eV": 3.54}, "structure": {"cell": {"a": 7.588, "c": 17.92}, "sites": [["Tl", "6c", 0, 0, 0.2473], ["Mg", "3a", 0, 0, 0], ["Cd", "3b", 0, 0, 0.5], ["Br", "18f", 0.0079, 0.4357, 0.7494]], "relaxed_in": "r²SCAN+rVV10", "starting_structure": "a calculated one from the Alexandria database"}, "ground_state": {"method": "r²SCAN+rVV10", "program": "dft", "energy_above_hull_meV_per_atom": 53, "band_gap_eV": 2.79, "band_gap_with_spin_orbit_eV": 2.76, "magnetic_order": "none"}, "notes_on_the_results": {"notes": ["The remaining notes are on the crystal's structure and ground state.", "The crystal's relaxation began in space group R3 with 10 atoms in the primitive cell, and ended within 0.03 Å of the higher symmetry of space group R-3."]}, "run_times": {"this_property": ["HSE06 single point with band energies, 2 runs (10 atoms): 14 s (16 k-points, bands at 1 k-point) and 21 s (3×3×3 k-mesh, bands at 4 k-points) on 16 vCPUs (Intel Xeon).", "HSE06+SOC single point with band energies (10 atoms, 16 k-points, bands at 1 k-point): 1.9 min on 16 vCPUs (Intel Xeon).", "Together these used 40 vCPU-minutes."]}}